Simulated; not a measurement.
{"formula": "HfTiPd", "space_group": "I4mm", "property": "Bader charges", "method": {"name": "r²SCAN, with Bader's analysis of the density", "program": "our DFT code", "known_error": "In our tests on over 100 crystals, our DFT code's and VASP's mean charges of an element differed by 0.01 e in the median, and by about 0.3 e at most, in perchlorates, where our DFT code's match a calculation with all the electrons."}, "notes": ["A Bader charge is not an oxidation state: in a salt it's usually smaller, and in an alloy it also counts how the atoms share the space.", "Our own script averages the atoms' charges, and gives any maximum of the density on a bond between two like atoms of a non-metal or metalloid to those atoms.", "Electrons between the atoms, as in an electride, count as an atom's unless the density has a maximum there.", "The values leave out spin–orbit coupling."], "caution": "The crystal's structure or ground state is in some doubt; see the notes after the results.", "structure": {"cell": {"a": 3.194, "c": 10.355}, "sites": [["Hf", "2a", 0, 0, 0], ["Ti", "2a", 0, 0, 0.3212], ["Pd", "2a", 0, 0, 0.6702]], "relaxed_in": "r²SCAN", "starting_structure": "a calculated one from the Open Quantum Materials Database"}, "values": {"mean_charges_e": {"Hf": 0.52, "Ti": 0.97, "Pd": -1.49}, "mean_basin_volumes_Å3": {"Hf": 18.5, "Ti": 12.4, "Pd": 21.9}}, "ground_state": {"method": "r²SCAN", "program": "our DFT code", "energy_above_hull_meV_per_atom": 18, "magnetic_order": "none"}, "notes_on_the_results": {"notes": ["The remaining notes are on the crystal's structure and ground state.", "Another structure of this formula, one from Alexandria in space group P4/nmm, lies 5 meV per atom below the crystal."]}, "run_times": {"this_property": ["Our DFT code, r²SCAN single point with Bader charges (3 atoms, 3,969 k-points): 26 s on 4 vCPUs (AMD EPYC)."]}}